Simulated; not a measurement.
{"formula": "Fe4Ni5Pd2", "space_group": "C2/m", "property": "magnetic ground state among collinear orders", "method": {"name": "r²SCAN", "program": "dft", "known_error": "On metals of V to Ni other than oxides and halides in our tests, it told rightly whether a magnet has a net moment or is an antiferromagnet in 82 of 96, made strong magnets' net moments 14% too large on average, and gave moments to 13 of 22 that have no magnetic order. Its competing phases and elements may have used any of our builds. Put on one zero, their energies agreed within 0.13 meV per atom in nine of ten, but about one magnetic run in fifty ended in another state."}, "notes": ["The moments are spins alone, and a site's is that within a sphere whose radius is about 0.4 of its atom's shortest bond.", "A label such as Fe1 counts that element's sites, in the structure's order.", "Moments that are too large can reverse the polarisation's sign, as they do in iron.", "r²SCAN puts the magnetic metals Cr, Fe and Co too low in energy beside many of their compounds, so one that has been made can seem unstable, most of all where that element is among its competing phases.", "In our tests r²SCAN made most magnetic metals' net moments too large, a few by over half. A weak moment can be several times too large, and even a large one may not be real."], "caution": "Some of these results are doubtful; see the notes after them.", "values": {"magnetic_order": "ferromagnetic", "kind_of_order_is_decided_in_this_method": true, "net_moment_μB_per_formula_unit": 16.11, "magnetisation_T": 1.42, "site_moments_μB": {"Fe1": 3.19, "Fe2": 3.07, "Ni1": 0.8, "Ni2": 0.75, "Ni3": 0.82, "Pd": 0.24}, "spin_polarisation_at_fermi_level_percent": -63, "list_of_orders": [{"order": "parallel spins", "energy_meV_per_magnetic_atom": 0}, {"order": "spins opposed in all of the Fe2–Fe2 pairs at 2.43 Å, all at 2.73 Å and none of the Fe1–Fe1 pairs at 2.80 Å", "energy_meV_per_magnetic_atom": 50}, {"order": "spins opposed in all of the Fe2–Fe2 pairs at 2.43 Å, none at 2.73 Å and none of the Fe1–Fe1 pairs at 2.80 Å", "energy_meV_per_magnetic_atom": 52}]}, "structure": {"cell": {"a": 13.76, "b": 4.171, "c": 4.628, "beta": 94.72}, "sites": [["Fe", "4i", 0.191, 0, 0.0871], ["Fe", "4i", 0.4585, 0, 0.7214], ["Ni", "2a", 0, 0, 0], ["Ni", "4i", 0.2867, 0, 0.6167], ["Ni", "4i", 0.3681, 0, 0.1327], ["Pd", "4i", 0.1003, 0, 0.5473]], "relaxed_in": "r²SCAN", "starting_structure": "a calculated one from the Alexandria database"}, "ground_state": {"method": "r²SCAN", "program": "dft", "energy_above_hull_meV_per_atom": 102}, "notes_on_the_results": {"notes": ["By their coarse meshes of k-points, the list's energies can be several meV off.", "The polarisation is averaged over about 0.1 eV, and is negative since it favours the minority spin.", "This is the lowest state found from 27 collinear starts. The list's distances and energies, per Fe or Ni atom, are from rougher runs with fewer k-points, on the structure relaxed from parallel spins. With the two compared states relaxed and with the full k-points, the best other state lies 44 meV per Fe or Ni atom higher. The list leaves out further states, from +69 up."]}}